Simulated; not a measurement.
{"formula": "Sr3Ni2Ir7", "space_group": "R-3m", "property": "Mössbauer parameters", "of": {"nucleus": "193Ir"}, "method": {"name": "r²SCAN", "program": "dft", "known_error": "These runs use's own PAW data, which differ from the ground state's."}, "notes": ["Spin–orbit coupling is left out, which can move the gradients at and beside Ir. In our tests it moved some heavy elements' by next to nothing, and Bi's in Bi₂Se₃ by over half."], "values": {"sites": {"Ir1": {"isomer_shift_mm_per_s": 1.05, "quadrupole_splitting_mm_per_s": -2.16, "Vzz_1e21_V_per_m2": -14.0, "asymmetry": 0, "Vzz_axis": "along c"}, "Ir2": {"isomer_shift_mm_per_s": 1.34, "quadrupole_splitting_mm_per_s": -2.94, "Vzz_1e21_V_per_m2": -18.8, "asymmetry": 0.26, "Vzz_axis": "at 37° to its shortest bond (to Ni)"}}, "mean_isomer_shift_mm_per_s": 1.3}, "structure": {"cell": {"a": 5.361, "c": 25.512}, "sites": [["Sr", "3a", 0, 0, 0], ["Sr", "6c", 0, 0, 0.1412], ["Ni", "6c", 0, 0, 0.3325], ["Ir", "3b", 0, 0, 0.5], ["Ir", "18h", 0.1654, 0.8346, 0.4106]], "relaxed_in": "r²SCAN", "starting_structure": "a guess, made by putting other elements into another crystal's structure, and relaxing or resizing it with learned potentials"}, "ground_state": {"method": "r²SCAN", "program": "dft", "energy_above_hull_meV_per_atom": 39, "magnetic_order": "none"}, "notes_on_the_results": {"notes": ["The parameters are for atoms at rest. Velocities are for the γ ray of 73 keV. The splitting has the sign of eQVzz, for the ground level's tabulated quadrupole moment Q of +751 mb (Stone, IAEA, INDC(NDS)-0833, 2021). A site's number counts its element's sites in the structure's order.", "By Löwdin's projections in the DFT code, Ir1's d orbitals hold 7.99 electrons, and dxy + dx²−y² − (dxz + dyz)/2 − dz² is +0.39, with z along the axis of Vzz; Ir2's d orbitals hold 7.97 electrons, and dxy + dx²−y² − (dxz + dyz)/2 − dz² is +0.30, with z along the axis of Vzz. These counts move charge from anions to cations, so they compare only between sites with like neighbours, and to about 0.03 electron. A positive imbalance makes Vzz more positive, but uneven p orbitals, which aren't counted, often outweigh it.", "The isomer shift is against Ir metal, from the density at the nucleus by a straight line that is fitted to the measured shifts of 7 sites. So few sites make the known error itself unsure, and five of them are complex ions, which we calculated in salts of our own choice."]}, "run_times": {"this_property": ["r²SCAN single point with electric field gradients (12 atoms, 864 k-points): 2.1 min on 4 vCPUs (Intel Xeon).", "r²SCAN single point with electric field gradients on a coarser k-mesh as a check (12 atoms, 500 k-points): 42 s on 4 vCPUs (Intel Xeon).", "r²SCAN single point (12 atoms, 500 k-points): 42 s on 4 vCPUs (AMD EPYC).", "Together these used 14 vCPU-minutes."]}}